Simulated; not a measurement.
{"series": "The resistance of grain boundaries in Al3Sc (L12): the misorientation of the (111) twin, on other planes through [1-10]", "what_changes": "the plane's inclination to (111). A member keeps its usual name, which may be another description of the same boundary.", "about": "These values are gathered from the members' own records, and the series may have further members that aren't given here. A pair of members is compared in the methods that have both. The methods disagree on it if two put it in opposite orders, each by more than any stated margin, and it's otherwise too close to tell if one is within that margin. Signs are counted likewise. A percentage is null where the mean size is within the margin. Agreement between methods doesn't show that they're right.", "quantities": [{"quantity": "the specific resistance at 300 K, in fΩ m²", "methods_and_checks": ["Landauer transmission from plane-wave DFT, in r²SCAN, PBEsol and LAK (the meta-GGA of Lebeda, Aschebrock and Kümmel), across one flat, ordered boundary that r²SCAN relaxed from potentials' proposals. The resistance leaves out the perfect crystals' ballistic one. We found no usable measurement of the resistance of a boundary or fault in such a compound. On elemental metals' clean boundaries this method missed its lab check, as in earlier studies, since real polycrystals resisted up to several times as much."], "members": [{"member": "Σ3 (111)[1-10] symmetric tilt boundary, at 0°", "r²SCAN": 0.71, "PBEsol": 0.722, "LAK": 0.706}, {"member": "Σ3 (110)/(114)[1-10] asymmetric tilt boundary, at 35.3°", "note": "Few or none of the search's random starts led straight to this form, so a lower one may well exist.", "r²SCAN": 1.5, "PBEsol": 1.48, "LAK": 1.53}, {"member": "Σ3 (22-1)/(001)[1-10] asymmetric tilt boundary, at 54.7°", "r²SCAN": 1.41, "PBEsol": 1.39, "LAK": 1.43}, {"member": "Σ3 (11-1)/(-1-15)[1-10] asymmetric tilt boundary, at 70.5°", "r²SCAN": 2.16, "PBEsol": 2.11, "LAK": 2.18}, {"member": "Σ3 (112)[1-10] symmetric tilt boundary, at 90°", "note": "In the transmission's longer slab r²SCAN leaves a force of 0.10 eV/Å on a relaxed atom.", "r²SCAN": 1.78, "PBEsol": 1.73, "LAK": 1.77}], "agreement": {"margin": 0.02, "all methods": {"on_each_member's_sign": {"agree": 5, "disagree": 0}, "on_each_pair's_order": {"agree": 10, "disagree": 0}}, "PBEsol against r²SCAN": {"on_each_member's_sign": {"agree": 5, "disagree": 0}, "on_each_pair's_order": {"agree": 10, "disagree": 0}, "mean_difference": -0.0256, "mean_absolute_difference_as_percent_of_the_mean_size": 2.0, "mean_absolute_difference_in_changes_between_members_as_percent_of_their_mean_size": 4.7}, "LAK against r²SCAN": {"on_each_member's_sign": {"agree": 5, "disagree": 0}, "on_each_pair's_order": {"agree": 10, "disagree": 0}, "mean_difference": 0.0112, "mean_absolute_difference_as_percent_of_the_mean_size": 1.1, "mean_absolute_difference_in_changes_between_members_as_percent_of_their_mean_size": 3.2}}}]}